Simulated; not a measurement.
{"formula": "Ca3Al2Si3O12", "space_group": "Ia-3d", "property": "point defect", "of": {"defect": "Si vacancy"}, "method": {"name": "r²SCAN supercell at one k-point, searched from several starting structures in PBEsol, corrected for its size, and set against HSE06's band edges", "program": "VASP 6.6.1, with our DFT code for the band edges and the permittivity, and pydefect 0.10.1 for the correction", "known_error": "This sort of defect wasn't checked systematically, but donors' levels deeper than 0.1 eV were 0.4 eV from measured ones on average, and anion vacancies' 0.6 eV, and localised holes were up to 0.8 eV too deep; formation energies were 0.5 eV off for Schottky and Frenkel pairs, nearly all in halides, and a like calculation of neutral oxygen vacancies was 0.8 eV off."}, "notes": ["At a charge of −2 or above, the vacancy's holes can bond the anions around it in many ways. So further starting structures brought those anions together, or moved one towards the empty site. The most promising new structures, if any, were also relaxed in r²SCAN, and count where it finds them clearly lower. A still lower one isn't ruled out.", "The remaining notes are on the crystal's structure and ground state.", "The gap in r²SCAN is typically 20 to 30% too narrow, by our tests."], "caution": "Some of these results are doubtful; see the notes after them.", "structure": {"cell": {"a": 11.846}, "sites": [["Ca", "24c", 0.125, 0, 0.25], ["Al", "16a", 0, 0, 0], ["Si", "24d", 0.375, 0, 0.25], ["O", "96h", 0.0383, 0.0451, 0.6512]], "relaxed_in": "r²SCAN", "starting_structure": "a measured one from the Crystallography Open Database"}, "values": {"host_band_gap_eV": 7.07, "stable_charges": [-2, -3, -4], "further_charges_may_be_stable": true, "transition_levels": [{"charges": "-2/-3", "above_valence_band_eV": null, "below_conduction_band_eV": null}, {"charges": "-3/-4", "above_valence_band_eV": 4.85, "below_conduction_band_eV": 2.21, "kind": "hole localised at the defect"}], "formation_energy_with_fermi_level_at_valence_band_top_eV": {"+2": 2.06, "+1": 4.01, "0": 6.36, "-2": null, "-3": 15.9, "-4": 20.76}, "formation_energy_with_fermi_level_in_mid_gap_eV": null, "growth_for_these_energies": {"favours_the_defect": "most", "chemical_potentials_from_elements_at_0_K_eV": {"Si": -7.63}, "in_equilibrium_with": ["O₂ gas at 1000 K and 1 bar", "solid Ca₂SiO₄ from the Materials Project", "solid Ca₂Al₂SiO₇ from the Materials Project"]}, "opposite_growth": {"chemical_potentials_from_elements_at_0_K_eV": {"Si": 0.0}, "in_equilibrium_with": ["elemental Si"], "adds_to_formation_energy_eV": 7.63}, "unpaired_electrons": {"-2": 2, "-3": 1, "-4": 0}}, "ground_state": {"method": "r²SCAN", "program": "our DFT code", "energy_above_hull_meV_per_atom": 0, "magnetic_order": "none"}, "notes_on_the_results": {"notes": ["Charges from +4 to −4 were calculated, in a supercell of 80 atoms whose images lie 10.3 Å apart. There, at one mean-value k-point, away from Γ, VASP relaxed 66 defect structures with PBEsol, and then, with r²SCAN, the best at each charge that the defect held. A relaxation stops, often at its first step in the second functional, once it is predicted to gain under 4 meV more in the first or 8 meV in the second, and that gain is counted. One that runs out of steps may have up to 50 meV left. The size correction (after Kumagai and Oba) uses a static permittivity of 8.6.", "Aligned by the mean electrostatic potential, HSE06's valence-band top lies 0.86 eV below r²SCAN's, and its conduction-band bottom 0.33 eV above r²SCAN's, whose gap is 5.87 eV with the supercell's settings. Unless it is said below, a deep level stays put while those edges move, so its depth changes by that edge's shift.", "At the level (−3/−4) the hole is localised on a single O (one with 1 Al and 2 Ca neighbours). Its energy is taken from the orbital that it empties, in the distorted cell with that orbital filled, since r²SCAN would spread it out, and moves with the valence-band top from r²SCAN to HSE06.", "At a charge of −4, its 4 nearest O (at first 1.65 Å away) move about 0.4 Å outwards. At a charge of −2, with two unpaired electrons and 87% of the atoms' spin on four O, its 4 nearest O (at first 1.65 Å away) move about 0.35 Å outwards. At a charge of 0, one O atom nearby moves 1.6 Å, into the empty site, and then has 2 O at 1.47 Å. At a charge of +1, with one unpaired electron and 82% of the atoms' spin on two O, one O atom nearby moves 1.7 Å, into the empty site, and then has 2 O at 1.44 Å. At a charge of +2, one O atom nearby moves 1.5 Å, into the empty site, and then has 2 O at 1.40 to 1.45 Å, while one other O atom moves 1.5 Å towards the site, and 4 atoms have between them formed 3 O–O bonds of 1.40 to 1.46 Å. At a charge of −3 the defect has the localised hole. 81% of its orbital is on one O. The O's bond to Al, of 1.73 Å, lengthens by 0.09 Å, and its 2 bonds to Ca, of 2.12 Å, lengthen by between 0.13 and 0.17 Å.", "The following capture's numbers are only for information, and aren't settled, since the energy of one of its two charges isn't. At a charge of 0 the defect can capture an electron from the conduction-band bottom, which frees 3.82 eV. The atoms then move, by 3.1 amu^½ Å in mass-weighted distance, and give 3.10 eV to phonons, so the emission peaks at 0.72 eV. Of that relaxation, 0.39 eV is the correction for the cell's size, mostly for the ions' polarisation beyond it. The motion and its forces are only those within the cell. By the forces that set off that motion, the phonons' mean energy is 60 meV, and so the Huang–Rhys factor is 52. That makes the band 1.02 eV wide at half its height in the cold, and 1.12 eV at 300 K. The two states' parabolas cross 0.04 eV up, which is the classical barrier to capture without light. Any error in HSE06's gap passes into these energies. This capture is at the level (0/−1), 3.24 eV above the valence-band top and 3.82 eV below the conduction-band bottom. That isn't among the levels above, since the state at a charge of −1 misses being stable by 0.07 eV where it comes nearest. In that state, with one unpaired electron and 84% of the atoms' spin on two O, one O atom nearby moves 1.4 Å, into the empty site, and then has 1 O at 1.43 Å.", "At a charge of −2 the second hole comes out 1.66 eV less deep than the first, but from plain r²SCAN, which tends to spread such carriers. So that charge may well lie lower, and its energy and levels aren't settled. That charge may be the lowest in mid-gap, so the energy there isn't settled. With the Fermi level at the conduction-band bottom, Al on Si's site and a distant vacancy of Al together cost 3.8 eV less, so there this vacancy may turn into such a pair. By this method a hole also traps itself in the perfect crystal, by 0.77 eV, so no more than the rest of its depth binds it to the defect. Whether a charge more positive than −2 is stable isn't known, since that turns on an energy that this method can't give.", "These numbers aren't settled, and are only for information. With the Fermi level at the valence-band top, the formation energy came out at 1.58 eV at a charge of +3, 9.60 eV at −1 and 12.71 eV at −2. Counted from the valence-band top, the runs put the level (+3/+2) at 0.49 eV, the level (+2/+1) at 1.95 eV, the level (+1/0) at 2.34 eV, the level (0/−2) at 3.17 eV and the level (−2/−3) at 3.19 eV. In mid-gap the formation energy came out at 5.31 eV.", "O₂ is taken as no richer than at 1000 K and 1 bar, and all else is at 0 K. With the Fermi level less than 1.88 eV below the conduction-band bottom its energy is below zero, so it would form until it had pushed the Fermi level back.", "The size correction reaches 5.1 eV, so the energy at a charge of −2 and −4 is less sure. Each charge's spin was chosen at a k-point that splits degenerate levels, and in PBEsol unless another came close there, so a higher one may be the true one. Only the nearest neighbours are listed, so longer bonds may be left out. HSE06 often makes so wide a gap too narrow, by a few tenths of an eV or, in the widest, by over 2 eV, so levels may lie further from one edge or both than is given, and one just inside the true gap may be missed. The edges' error also passes into the formation energies of charged states, and of those with a shallow or localised carrier."]}, "run_times": {"this_property": ["Our DFT code, r²SCAN single point (80 atoms, 3×3×3 k-mesh): 8 s on 16 vCPUs (AMD EPYC).", "Our DFT code, HSE06 single point (80 atoms, 2×2×2 k-mesh): 2.9 min on 16 vCPUs (AMD EPYC).", "Our DFT code, r²SCAN single point with band energies (80 atoms, 3×3×3 k-mesh, bands at 4 k-points): 12 s on 16 vCPUs (AMD EPYC).", "Our DFT code, r²SCAN DFPT Γ-point phonons, permittivity and Born charges with their ground state (80 atoms, 3×3×3 k-mesh, further k-points of its own for the field's response): 9.0 min on 16 vCPUs (Intel Xeon).", "pydefect, finite-size charge corrections, 72 runs: 2 to 3 s each on 4 vCPUs, summing to 2.8 min.", "Its runs, timed or not, include those on the perfect crystal, and any on an element, but not those behind its hull of competing phases."]}}